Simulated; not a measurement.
{"material": "amorphous Ge₁₈S₈₂", "family": "infrared chalcogenide glasses", "design": {"base": "S", "second": "Ge", "second_percent": 18, "third": null, "third_percent": 0, "fourth": null, "fourth_percent": 0}, "nominal_atomic_percent": {"Ge": 18.0, "S": 82.0}, "method": "A learned potential (a NEP) cooled 6 melts of about 100 atoms (starting temperature 1200 K) at 0.7 K/ps, under 0.3 GPa, and another, PET-MAD, annealed them. r²SCAN+rVV10 then relaxed each glass's atoms and volume at 0 K. The melts were cooled under a load, which was chosen to bring six trial glasses near their measured densities. So fast a quench leaves more disorder than a real glass has, and the composition may really crystallise or unmix. VASP then calculated the cells in r²SCAN+rVV10 at one k-point, without spin. A cell counts as relaxed if no force is over 0.15 eV/Å. A learned potential proposes how the ions follow a strain or a field, and directions in which it slides are pinned. That can leave one cell's modulus a fifth too high. The moduli are Voigt's averages, an upper bound. Neighbours are counted within 0.4 Å of the sum of their covalent radii but not across four-membered rings, and their means are over the atoms. The mean bond length averages each kind of bond's median. The formation energy is from the elements' crystals and molecules, whose runs had their own cutoff and k-meshes, with no correction. The electrons' responses are plain r²SCAN's. The spectrum is of independent electrons on a finer mesh, with the empty bands raised by HSE06's shift. Tauc's line is fitted where α is 100,000 to 400,000 per cm. The index is at 1550 nm, from that spectrum alone. The index leaves out the defects' absorption, below the Tauc gap or under 0.25 eV in r²SCAN. A nearly gapless cell's index can be a fifth from the others'.", "check_against_measurements": {"summary": "Against measurements on chalcogenide films and glasses, this method's mean error, and its root-mean-square error in a change, were: density 3% low and 4% (32 cases, and 1 with no value); Young's modulus 14% low and 20% (32 cases); index 7% high and 11% (18 cases); dielectric constant κ 4% high and 24% (8 cases, and 2 with no value); Tauc gap 22% low and 29% (27 cases). Over amorphous materials of all sorts, they were 1% high and 2% for 50 bond lengths, and 1% high and 13% for 53 coordination numbers. Between like materials the Tauc gap did no better than predicting no change. There were too few cases to judge dielectric constant κ. No formation energy or thermal conductivity was compared.", "properties": {"density": {"bar": "met", "least_change_taken_as_resolved": "10%"}, "Young's modulus": {"bar": "missed, with an error in a change of 20%, against a bar of 13% and 44% for predicting no change", "least_change_taken_as_resolved": "22%"}, "refractive index": {"bar": "missed, with an error in a change of 11%, against a bar of 3.5% and 22% for predicting no change", "least_change_taken_as_resolved": "13%"}, "mean bond length": {"bar": "missed, with an error in a change of 2.7% among films, against a bar of 2% and 22% for predicting no change", "least_change_taken_as_resolved": "4%"}, "mean coordination number": {"bar": "missed, with an error in a change of 13% (15% among films), against a bar of 10% and 69% for predicting no change", "least_change_taken_as_resolved": "17%"}}, "failed": {"Tauc gap, between like materials": "an error in a change of 29%, against a bar of 9% and 24% for predicting no change"}}, "remarks": ["Tauc's line is fitted to the cells' mean r²SCAN spectrum of independent electrons, raised by that much, where α is 100,000 to 400,000 cm⁻¹."], "density_g_per_cm3": {"mean": 2.361, "standard_error": 0.01, "cells": 6}, "youngs_modulus_gpa": {"mean": 10.921, "standard_error": 0.791, "cells": 6}, "refractive_index": {"mean": 2.055, "standard_error": 0.009, "cells": 4}, "static_dielectric_constant": {"mean": 5.458, "standard_error": 0.176, "cells": 4}, "tauc_gap_ev": {"mean": 2.395, "standard_error": 0.072, "cells": 4}, "mean_coordination": {"mean": 2.36, "standard_error": 0.0, "cells": 6}, "mean_bond_length_angstrom": {"mean": 2.171, "standard_error": 0.0, "cells": 6}, "formation_energy_ev_per_atom": {"mean": -0.111, "standard_error": 0.002, "cells": 6}, "reuss_lower_bound_on_youngs_modulus_gpa": 8.883, "neighbours": {"Ge": {"S": {"number": 4.0, "median_distance_angstrom": 2.244}}, "S": {"Ge": {"number": 0.878, "median_distance_angstrom": 2.244}, "S": {"number": 1.122, "median_distance_angstrom": 2.055}}}, "spectrum": {"note": "Near and below the gap it includes the defect states that so fast a quench leaves.", "photon_energy_ev": [1.4, 1.9, 2.4, 2.9, 3.4, 3.9, 4.4, 4.9, 5.4], "epsilon_2": [0.0, 0.0, 0.004, 0.23, 1.376, 2.733, 3.528, 3.914, 3.964]}, "notes_on_the_results": {"remarks": ["HSE06's highest filled and lowest empty levels at Γ, which may be a defect's, lie 2.65, 2.66, 2.49, 2.62 eV apart in the cells. It puts the six levels on each side of the gap 0.77 eV further apart, on average, than r²SCAN does.", "The cells' own indices are 2.029, 2.072, 2.057, 2.063, and those cells' mean density is 2.365 g/cm³."]}, "run_times": ["melt and quench on a learned NEP in LAMMPS, and an anneal on PET-MAD-S 1.6, 6 runs (100 atoms): 904 to 1,274 s each on 4 vCPUs (AMD EPYC, Intel Xeon).", "r²SCAN+rVV10 relaxation in VASP, 6 runs (100 atoms): 247 to 1,029 s each on 16 vCPUs (AMD EPYC, Intel Xeon).", "r²SCAN response to a field in VASP, 4 runs (100 atoms): 1,611 to 2,127 s each on 16 vCPUs (AMD EPYC, Intel Xeon).", "r²SCAN+rVV10 force constants in VASP, 4 runs (100 atoms): 621 to 966 s each on 16 vCPUs (AMD EPYC, Intel Xeon).", "r²SCAN+rVV10 elastic constants in VASP, 6 runs (100 atoms): 717 to 1,658 s each on 16 vCPUs (AMD EPYC, Intel Xeon).", "HSE06 levels in VASP, 4 runs (100 atoms): 132 to 223 s each on 16 vCPUs (AMD EPYC, Intel Xeon).", "r²SCAN optical spectrum in VASP, 4 runs (100 atoms): 341 to 470 s each on 16 vCPUs (AMD EPYC, Intel Xeon)."]}